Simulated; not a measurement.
{"formula": "Ca3Bi2", "space_group": "R-3c", "property": "spin–orbit splittings at the band edges", "method": {"name": "r²SCAN with spin–orbit coupling", "program": "dft", "known_error": "In our tests on 11 semiconductors with no atom heavier than tellurium, r²SCAN's split-off energies were typically 5% under the measured ones (in Carrier and Wei, arXiv:cond-mat/0403409), while its gaps are usually too narrow, and its spin splittings have had only one test against measurement (Sakano et al., arXiv:1205.3005)."}, "notes": ["The bands, and so the gap, were made self-consistent with spin–orbit coupling, with no atom moved.", "The crystal has an inversion, which with time reversal keeps every level twofold, so no band's spins are split.", "The remaining notes are on the crystal's structure and ground state.", "Without spin–orbit coupling, the gap in r²SCAN+rVV10 of a compound of Pb, Bi or Po can be far wider than the real one, as it is in PbTe and Bi₂Te₃.", "With spin–orbit coupling a gap in r²SCAN+rVV10 is usually too narrow, so it needn't be nearer the real one than the gap without."], "caution": "Some of these results are doubtful; see the notes after them.", "structure": {"cell": {"a": 8.162, "c": 20.011}, "sites": [["Ca", "18e", 0.2815, 0, 0.25], ["Bi", "12c", 0, 0, 0.1361]], "relaxed_in": "r²SCAN+rVV10", "starting_structure": "a calculated one from the Alexandria database"}, "values": {"r²SCAN_gap_without_the_coupling_eV": 1.28, "r²SCAN_gap_with_the_coupling_eV": 0.99, "valence_top_at": "Γ", "conduction_bottom_at": "Γ", "valence_spin_splitting_meV": 0, "valence_spin_splitting_coefficient_α_eV_Å": 0, "conduction_spin_splitting_meV": 0, "conduction_spin_splitting_coefficient_α_eV_Å": 0}, "ground_state": {"method": "r²SCAN+rVV10", "program": "dft", "energy_above_hull_meV_per_atom": 103, "magnetic_order": "none"}, "notes_on_the_results": {"notes": ["Without the coupling, the valence edge at Γ has three levels within 464 meV. With it, the second pair of levels there lies 355 meV lower than the first, and the third 974 meV lower. The closest fit to one threefold level has a split-off energy of 720 meV. That doesn't count as a value, since levels so far apart may be unrelated, and fit by chance.", "Without the coupling, the conduction edge isn't a threefold level that lies clear of the other bands, so it gets no split-off energy.", "The remaining notes are on the crystal's structure and ground state.", "The crystal lies 103 meV per atom above another structure of this formula, one from our own calculations in space group Pnma."]}, "run_times": {"this_property": ["r²SCAN single point, 2 runs (10 atoms): 7 s (3×3×3 k-mesh) and 11 s (5×5×5 k-mesh) on 4 vCPUs (Intel Xeon).", "r²SCAN single point with band energies, 2 runs (10 atoms, 3×3×3 k-mesh): 11 s (bands at 3 k-points) and 18 s (bands at 35 k-points) on 4 vCPUs (Intel Xeon).", "r²SCAN+SOC single point with band energies (10 atoms, 3×3×3 k-mesh, with a search for the band edges over many further k-points): 20 s on 16 vCPUs (Intel Xeon).", "Together these used 8.5 vCPU-minutes."]}}